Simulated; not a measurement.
{"formula": "Eu2SiO3Cl2", "space_group": "I4/m", "property": "lattice thermal conductivity", "of": {"temperature_K": 300}, "method": {"name": "the phonons' Boltzmann equation with three-phonon, four-phonon and isotope scattering but none by spins, and wave-like tunnelling between branches, on forces from r²SCAN", "program": "The DFT code, phono3py 4.13 and FourPhonon 1.3, with our own scripts for the force constants", "known_error": "In our test of r²SCAN near 300 K on 7 crystals with such strongly damped phonons, it was typically a factor of 1.4 from the measured value, and mostly too low. None of those was a metal or a magnet, or held hydrogen."}, "notes": ["The conductivity is a mean over directions, for the perfect lattice as it is at 0 K, whether or not that survives to this temperature.", "The force constants were fitted to the forces in 46 randomly displaced supercells, with Born charges found by perturbation theory with PBEsol+U, on the crystal as relaxed in that, with a U of 8.8 eV on Eu.", "The forces are those of the ferromagnetic state that was calculated, at 0 K. Heat that the spins carry is left out, and so is their scattering of phonons. That scattering would lower the lattice's part, above all where the spins are disordered. In our test at 300 K, MnF₂, MnO and MnTe, and NiO and Fe₂O₃ with a U, came out at 0.7 to 1.4 times their measured conductivities, but Cr₂O₃ at 3.4 times.", "The strongest bonds set the cubic forces' share, which says little of a loosely held atom.", "The carriers' medians are weighted by the heat that each mode carries, and that of the free path needn't be the product of the other two. These medians follow whichever modes still carry the heat, so more scattering can raise them.", "Branches are counted from the lowest at each wavevector.", "The phonons' mesh has 250 wavevectors, and a listed mode's share of the heat is that of all its equivalent wavevectors together. The modes nearest Γ also stand for the longer waves that the mesh misses, so their shares, and those of the lowest frequencies, depend on the mesh. The four-phonon rates are sampled at random, so the lifetime and share of a mode that is scattered mostly that way can be far off.", "Tunnelling between branches is in the conductivity, and is left out of the shares of the heat and of the medians.", "The heat capacity and the diffusivity too are the vibrations' alone.", "Wavevectors q are in the reciprocal axes of the conventional cell.", "The remaining notes are on the crystal's structure and ground state.", "r²SCAN can make the volume of a compound of divalent Eu 5% too small.", "r²SCAN puts europium's filled 4f states too high, so the real gap may be much wider than r²SCAN's.", "r²SCAN can choose the wrong magnetic order, or give one to a crystal that really has none."], "caution": "Some of these results are doubtful; see the notes after them.", "structure": {"cell": {"a": 11.147, "c": 9.49}, "sites": [["Eu", "16i", 0.082, 0.2503, 0.2274], ["Si", "8h", 0.3171, 0.4042, 0], ["O", "8h", 0.3357, 0.5512, 0], ["O", "16i", 0.1282, 0.7542, 0.353], ["Cl", "4d", 0, 0.5, 0.25], ["Cl", "4e", 0, 0, 0.204], ["Cl", "8h", 0.1012, 0.7491, 0]], "relaxed_in": "r²SCAN", "starting_structure": "a measured one from the Crystallography Open Database"}, "values": {"conductivity_W_per_m_K": 0.77, "conductivity_by_axis_W_per_m_K": {"a": 0.74, "b": 0.74, "c": 0.83}, "isotopically_pure_conductivity_W_per_m_K": 0.77, "conductivity_in_100_nm_grains_W_per_m_K": 0.67, "conductivity_by_axis_within_one_100_nm_grain_W_per_m_K": {"a": 0.65, "b": 0.65, "c": 0.7}, "frequency_below_which_heat_is_carried_in_100_nm_grains_cm-1": {"50%": 34, "90%": 170}, "percent_of_heat_by_the_lowest_three_branches_in_100_nm_grains": 58, "lattice_thermal_diffusivity_mm2_per_s": 0.43, "isochoric_heat_capacity_MJ_per_m3_K": 1.81, "heat_carriers": {"median_free_path_nm": 14, "median_speed_km_per_s": 1.8, "median_lifetime_ps": 5.1, "percent_of_heat_capacity_that_carries_half_the_heat": 0.43}, "frequency_below_which_heat_is_carried_cm-1": {"50%": 31, "90%": 118}, "percent_of_heat_by_frequency_cm-1": {"0 to 25": 32, "25 to 50": 37, "50 to 75": 13, "75 to 100": 6, "100 to 125": 3, "125 to 150": 1, "150 to 175": 1, "175 to 200": 2, "200 to 225": 1, "over 225": 4}, "percent_of_heat_by_branch": {"1": 23, "2": 25, "3": 18, "4": 3, "5": 2, "6": 2, "7 to 96": 28}, "modes_that_carry_the_most_heat": [{"branch": 2, "at": "q = (1/5, 0, 1/5)", "equivalent_wavevectors": 8, "frequency_cm-1": 24, "speed_km_per_s": 2.5, "lifetime_ps": 16, "percent_of_heat": 7.1}, {"branch": 3, "at": "q = (0, 0, 1/5)", "equivalent_wavevectors": 2, "frequency_cm-1": 29, "speed_km_per_s": 3.8, "lifetime_ps": 19, "percent_of_heat": 6.0}, {"branch": 1, "at": "q = (1/5, 0, 0)", "equivalent_wavevectors": 4, "frequency_cm-1": 10, "speed_km_per_s": 1.6, "lifetime_ps": 63, "percent_of_heat": 5.9}, {"branch": 3, "at": "q = (1/5, 0, 1/5)", "equivalent_wavevectors": 8, "frequency_cm-1": 34, "speed_km_per_s": 2.9, "lifetime_ps": 8.5, "percent_of_heat": 5.0}, {"branch": 2, "at": "q = (1/5, 1/5, 0)", "equivalent_wavevectors": 4, "frequency_cm-1": 22, "speed_km_per_s": 2.8, "lifetime_ps": 18, "percent_of_heat": 4.6}, {"branch": 3, "at": "q = (1/5, 0, 0)", "equivalent_wavevectors": 4, "frequency_cm-1": 29, "speed_km_per_s": 4.8, "lifetime_ps": 4.5, "percent_of_heat": 3.7}, {"branch": 1, "at": "q = (1/5, 1/5, 0)", "equivalent_wavevectors": 4, "frequency_cm-1": 14, "speed_km_per_s": 1.4, "lifetime_ps": 43, "percent_of_heat": 2.7}, {"branch": 1, "at": "q = (2/5, 1/5, 1/5)", "equivalent_wavevectors": 8, "frequency_cm-1": 31, "speed_km_per_s": 2.4, "lifetime_ps": 8.7, "percent_of_heat": 2.6}], "heat_capacity_weighted_anharmonic_linewidth_percent_of_frequency": 4.3, "cubic_forces_at_classical_thermal_displacements_percent_of_harmonic": 15, "four_phonon_percent_of_heat_carrying_phonons_scattering": 20, "tunnelling_percent_of_conductivity": 32}, "ground_state": {"method": "r²SCAN", "program": "dft", "energy_above_hull_meV_per_atom": 0, "magnetic_order": "ferromagnetic"}, "notes_on_the_results": {"notes": ["The conductivity would be 28% higher without four-phonon scattering, and unchanged in the relaxation-time approximation.", "Our own correction for the longest sound waves, which phono3py's mesh samples poorly, gives 12% of the conductivity.", "The grains' walls are taken to scatter every phonon. The conductivity in grains includes 0.25 W/(m K) of tunnelling, which was calculated again with the walls' scattering added to the modes' widths. The values by axis within one grain include tunnelling.", "Tunnelling isn't calculated again for the mean values without four-phonon scattering and with one isotope of each element, but is held at 0.25 W/(m K).", "By the fitted force constants, the lowest optical mode at Γ is 45 cm⁻¹, with 90% of its kinetic energy on Eu; and the lowest mode of the waves that double the cell, at q = (1/2, 1/2, 0), is 23 cm⁻¹, moving the atoms mostly along c, with 74% of its kinetic energy on Eu and 13% on Cl. Under 40 cm⁻¹ the fit can be off by tens of cm⁻¹, and can hide a weak instability. A mode can be low because its atoms are heavy, so these shares needn't show which atom is held most loosely.", "At 300 K its phonons are strongly damped. Heat then also shifts their frequencies, which is left out, and can change the value by a third or more.", "A separate calculation of its harmonic spectrum, by frozen waves, found no imaginary mode at its own wavevectors."]}, "run_times": {"this_property": ["Drawing of randomly displaced supercells: 3 s on 4 vCPUs (AMD EPYC).", "r²SCAN single point, 50 runs (spin-polarised): from 29 s (96 atoms, 4 k-points) to 7.8 min (160 atoms, 2×2×2 k-mesh) on 16 vCPUs, summing to 88 min.", "PBEsol+U single point (32 atoms, 3×3×3 k-mesh, spin-polarised): 17 s on 4 vCPUs (AMD EPYC).", "PBEsol+U single point (32 atoms, 4×4×4 k-mesh, spin-polarised): 12 s on 16 vCPUs (AMD EPYC).", "PBEsol+U relaxation (32 atoms, 3×3×3 k-mesh, spin-polarised, 5 steps): 11 s on 16 vCPUs (AMD EPYC).", "PBEsol+U single point with band energies, 2 runs (32 atoms, 4×4×4 k-mesh, spin-polarised): 15 s (bands at 3 k-points) and 21 s (bands at 27 k-points) on 16 vCPUs (AMD EPYC).", "PBEsol+U DFPT permittivity and Born charges with their ground state (32 atoms, 3×3×3 k-mesh, further k-points of its own for the field's response, spin-polarised): 2.0 min on 16 vCPUs (Intel Xeon).", "phono3py and FourPhonon, phonon Boltzmann transport with three-phonon scattering and randomly sampled four-phonon processes, after a fit of force constants to given forces (32 atoms, 250 three-phonon q-points): 4.7 min on 16 vCPUs (AMD EPYC).", "Together these used 25 vCPU-hours."]}}